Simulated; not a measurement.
{"series": "β-hydride elimination, as the face changes (reaction: C₂H₅* → H* + C₂H₄(g); crystal: InAs; cover of the other sites: none; other atom's group: nothing)", "what_changes": "the face", "about": "These values are gathered from the members' own records, and the series may have further members that aren't given here. A pair of members is compared in the methods that have both. The methods disagree on it if two put it in opposite orders, each by more than any stated margin, and it's otherwise too close to tell if one is within that margin. Signs are counted likewise. A percentage is null where the mean size is within the margin. Agreement between methods doesn't show that they're right.", "quantities": [{"quantity": "the barrier from the lowest earlier minimum on the surface to the saddle, in eV", "methods_and_checks": ["Plane-wave PAW DFT on slabs in the DFT code, with no zero-point terms. A learned potential proposed the structures, r²SCAN+rVV10 converged them, and any other method is a single point on those. Too few measurements were found to check this sort of step. Against 2 barriers to ethylene's leaving from ethyl groups on Si(001), with and without Ge, with zero-point terms added and the lowest of our mechanisms for each, r²SCAN+rVV10 was off by 0.06 eV on average (3% of their mean size), and too high in 1. On the same structures the error was 0.17 eV (9%) in HSE06-D3(BJ), 0.16 eV (8%) in rev-vdW-DF2, 0.59 eV (31%) in RPBE. Both references rest on desorption peaks with an assumed prefactor, and are uncertain by about 15%. RPBE has no dispersion term, so can put a state that dispersion binds, as it does a large adsorbed molecule, far too high. The methods' agreement is therefore also counted without it."], "members": [{"member": "(001)-β2(2×4), at the two atoms of one dimer (As–C₂H₅ and bare As)", "r²SCAN+rVV10": 1.97, "HSE06-D3(BJ)": 2.04, "rev-vdW-DF2": 2.07, "RPBE": 2.12}, {"member": "(110), at two bonded surface atoms (In–C₂H₅ and bare As)", "note": "Its own record lists a doubt.", "r²SCAN+rVV10": 1.34, "HSE06-D3(BJ)": 1.43, "rev-vdW-DF2": 1.29, "RPBE": 1.39}, {"member": "(111)B-2×2, at two atoms of one trimer (As–C₂H₅ and bare As)", "note": "Only a part of the step has a saddle."}], "agreement": {"margin": 0.03, "all methods but RPBE": {"on_each_member's_sign": {"agree": 2, "disagree": 0}, "on_each_pair's_order": {"agree": 1, "disagree": 0}}, "all methods": {"on_each_member's_sign": {"agree": 2, "disagree": 0}, "on_each_pair's_order": {"agree": 1, "disagree": 0}}, "HSE06-D3(BJ) against r²SCAN+rVV10": {"on_each_member's_sign": {"agree": 2, "disagree": 0}, "on_each_pair's_order": {"agree": 1, "disagree": 0}, "mean_difference": 0.08, "mean_absolute_difference_as_percent_of_the_mean_size": 4.8, "mean_absolute_difference_in_changes_between_members_as_percent_of_their_mean_size": 3.2}, "rev-vdW-DF2 against r²SCAN+rVV10": {"on_each_member's_sign": {"agree": 2, "disagree": 0}, "on_each_pair's_order": {"agree": 1, "disagree": 0}, "mean_difference": 0.025, "mean_absolute_difference_as_percent_of_the_mean_size": 4.5, "mean_absolute_difference_in_changes_between_members_as_percent_of_their_mean_size": 23.8}, "RPBE against r²SCAN+rVV10": {"on_each_member's_sign": {"agree": 2, "disagree": 0}, "on_each_pair's_order": {"agree": 1, "disagree": 0}, "mean_difference": 0.1, "mean_absolute_difference_as_percent_of_the_mean_size": 6.0, "mean_absolute_difference_in_changes_between_members_as_percent_of_their_mean_size": 15.9}}}, {"quantity": "the largest rise on the whole way from the reactants to the products, any desorption included, in eV", "methods_and_checks": ["Plane-wave PAW DFT on slabs in the DFT code, with no zero-point terms. A learned potential proposed the structures, r²SCAN+rVV10 converged them, and any other method is a single point on those. Too few measurements were found to check this sort of step. Against 2 barriers to ethylene's leaving from ethyl groups on Si(001), with and without Ge, with zero-point terms added and the lowest of our mechanisms for each, r²SCAN+rVV10 was off by 0.06 eV on average (3% of their mean size), and too high in 1. On the same structures the error was 0.17 eV (9%) in HSE06-D3(BJ), 0.16 eV (8%) in rev-vdW-DF2, 0.59 eV (31%) in RPBE. Both references rest on desorption peaks with an assumed prefactor, and are uncertain by about 15%. RPBE has no dispersion term, so can put a state that dispersion binds, as it does a large adsorbed molecule, far too high. The methods' agreement is therefore also counted without it."], "members": [{"member": "(001)-β2(2×4), at the two atoms of one dimer (As–C₂H₅ and bare As)", "r²SCAN+rVV10": 1.97, "HSE06-D3(BJ)": 2.04, "rev-vdW-DF2": 2.07, "RPBE": 2.12}, {"member": "(110), at two bonded surface atoms (In–C₂H₅ and bare As)", "note": "Its own record lists a doubt.", "r²SCAN+rVV10": 1.34, "HSE06-D3(BJ)": 1.43, "rev-vdW-DF2": 1.29, "RPBE": 1.39}, {"member": "(111)B-2×2, at two atoms of one trimer (As–C₂H₅ and bare As)", "note": "Other bonds changed too, so its value isn't this step's."}], "agreement": {"margin": 0.03, "all methods but RPBE": {"on_each_member's_sign": {"agree": 2, "disagree": 0}, "on_each_pair's_order": {"agree": 1, "disagree": 0}}, "all methods": {"on_each_member's_sign": {"agree": 2, "disagree": 0}, "on_each_pair's_order": {"agree": 1, "disagree": 0}}, "HSE06-D3(BJ) against r²SCAN+rVV10": {"on_each_member's_sign": {"agree": 2, "disagree": 0}, "on_each_pair's_order": {"agree": 1, "disagree": 0}, "mean_difference": 0.08, "mean_absolute_difference_as_percent_of_the_mean_size": 4.8, "mean_absolute_difference_in_changes_between_members_as_percent_of_their_mean_size": 3.2}, "rev-vdW-DF2 against r²SCAN+rVV10": {"on_each_member's_sign": {"agree": 2, "disagree": 0}, "on_each_pair's_order": {"agree": 1, "disagree": 0}, "mean_difference": 0.025, "mean_absolute_difference_as_percent_of_the_mean_size": 4.5, "mean_absolute_difference_in_changes_between_members_as_percent_of_their_mean_size": 23.8}, "RPBE against r²SCAN+rVV10": {"on_each_member's_sign": {"agree": 2, "disagree": 0}, "on_each_pair's_order": {"agree": 1, "disagree": 0}, "mean_difference": 0.1, "mean_absolute_difference_as_percent_of_the_mean_size": 6.0, "mean_absolute_difference_in_changes_between_members_as_percent_of_their_mean_size": 15.9}}}, {"quantity": "the reaction energy, in eV", "methods_and_checks": ["Plane-wave PAW DFT on slabs in the DFT code, with no zero-point terms. A learned potential proposed the structures, r²SCAN+rVV10 converged them, and any other method is a single point on those. Too few measurements were found to check this sort of step. Against 2 barriers to ethylene's leaving from ethyl groups on Si(001), with and without Ge, with zero-point terms added and the lowest of our mechanisms for each, r²SCAN+rVV10 was off by 0.06 eV on average (3% of their mean size), and too high in 1. On the same structures the error was 0.17 eV (9%) in HSE06-D3(BJ), 0.16 eV (8%) in rev-vdW-DF2, 0.59 eV (31%) in RPBE. Both references rest on desorption peaks with an assumed prefactor, and are uncertain by about 15%. RPBE has no dispersion term, so can put a state that dispersion binds, as it does a large adsorbed molecule, far too high. The methods' agreement is therefore also counted without it."], "members": [{"member": "(001)-β2(2×4), at the two atoms of one dimer (As–C₂H₅ and bare As)", "r²SCAN+rVV10": 1.49, "HSE06-D3(BJ)": 1.58, "rev-vdW-DF2": 1.35, "RPBE": 1.02}, {"member": "(110), at two bonded surface atoms (In–C₂H₅ and bare As)", "note": "Its own record lists a doubt.", "r²SCAN+rVV10": 1.06, "HSE06-D3(BJ)": 1.14, "rev-vdW-DF2": 0.88, "RPBE": 0.52}, {"member": "(111)B-2×2, at two atoms of one trimer (As–C₂H₅ and bare As)", "note": "Other bonds changed too, so its value isn't this step's."}], "agreement": {"margin": 0.03, "all methods but RPBE": {"on_each_member's_sign": {"agree": 2, "disagree": 0}, "on_each_pair's_order": {"agree": 1, "disagree": 0}}, "all methods": {"on_each_member's_sign": {"agree": 2, "disagree": 0}, "on_each_pair's_order": {"agree": 1, "disagree": 0}}, "HSE06-D3(BJ) against r²SCAN+rVV10": {"on_each_member's_sign": {"agree": 2, "disagree": 0}, "on_each_pair's_order": {"agree": 1, "disagree": 0}, "mean_difference": 0.085, "mean_absolute_difference_as_percent_of_the_mean_size": 6.7, "mean_absolute_difference_in_changes_between_members_as_percent_of_their_mean_size": 2.3}, "rev-vdW-DF2 against r²SCAN+rVV10": {"on_each_member's_sign": {"agree": 2, "disagree": 0}, "on_each_pair's_order": {"agree": 1, "disagree": 0}, "mean_difference": -0.16, "mean_absolute_difference_as_percent_of_the_mean_size": 12.5, "mean_absolute_difference_in_changes_between_members_as_percent_of_their_mean_size": 9.3}, "RPBE against r²SCAN+rVV10": {"on_each_member's_sign": {"agree": 2, "disagree": 0}, "on_each_pair's_order": {"agree": 1, "disagree": 0}, "mean_difference": -0.505, "mean_absolute_difference_as_percent_of_the_mean_size": 39.6, "mean_absolute_difference_in_changes_between_members_as_percent_of_their_mean_size": 16.3}}}]}